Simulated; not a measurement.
{"formula": "V2NiPt3", "space_group": "Pmm2", "property": "relaxed structure and formation energy", "method": {"name": "r²SCAN", "program": "dft", "known_error": "On magnetic metals in our tests, it missed measured formation enthalpies by 0.08 eV per atom and volumes by 2% on average. Its competing phases and elements may have used any of our builds. Put on one zero, their energies agreed within 0.13 meV per atom in nine of ten, but about one magnetic run in fifty ended in another state."}, "notes": ["A learned potential took the relaxation's first steps, and DFT finished it. No distortion of lower symmetry was looked for, except any that an order of spins or orbitals brings, so the crystal may be unstable against one.", "The values with spin–orbit coupling rest on a further run, with no atom moved and the spins started along c. All the others leave it out.", "The hull is built from a list of measured and predicted phases of these elements, in the same method. Most of those were relaxed by a learned potential and then loosely by DFT, which in a few left the potential's cell as it was.", "In our tests the cohesive energies of 22 transition metals missed by 0.4 eV per atom on average, and a compound carries its elements' errors in proportion.", "The states at the Fermi level are averaged over about 0.1 eV.", "A label such as V1 counts that element's sites, in the structure's order.", "The formation energy is relative to bcc V, ferromagnetic fcc Ni and fcc Pt.", "Our list of phases has no other structure of this formula, so none was compared."], "caution": "Some of these results are doubtful; see the notes after them.", "values": {"formation_energy_eV_per_atom": -0.534, "energy_above_hull_meV_per_atom": 24, "cohesive_energy_eV_per_atom": 5.71, "band_gap_eV": 0.0, "states_at_fermi_level_per_eV_per_atom": 0.63, "unenhanced_sommerfeld_coefficient_mJ_per_K2_per_mol_of_atoms": 1.49, "density_g_per_cm3": 15.08, "volume_Å3_per_atom": 13.69, "magnetic_order": "antiferromagnetic", "kind_of_order_is_decided_in_this_method": true, "net_moment_μB_per_formula_unit": 0.0, "formation_energy_with_spin_orbit_eV_per_atom": -0.525, "band_gap_with_spin_orbit_eV": 0.0, "states_at_fermi_level_with_spin_orbit_per_eV_per_atom": 0.64, "dimensions_of_bonding": 3, "is_polar": true, "nearest_neighbours_Å": {"V–Pt": 2.55, "Ni–Pt": 2.58, "V–Ni": 2.64}, "neighbours": {"V1": "1 Ni at 2.65 Å, 9 Pt (4 at 2.67, 4 at 2.68 and 1 at 2.97 Å) and 2 V at 2.69 Å [cuboctahedron]", "V2": "6 Pt (1 at 2.55, 4 at 2.63 and 1 at 2.90 Å), 4 Ni at 2.64 Å and 2 V at 2.69 Å [cuboctahedron]", "Ni": "5 Pt (1 at 2.58 and 4 at 2.62 Å), 5 V (4 at 2.64 and 1 at 2.65 Å) and 2 Ni at 2.69 Å [cuboctahedron]", "Pt1": "1 Ni at 2.58 Å, 5 V (4 at 2.63 and 1 at 2.97 Å) and 6 Pt (2 at 2.69 and 4 at 2.81 Å) [cuboctahedron]", "Pt2": "5 V (1 at 2.55 and 4 at 2.68 Å), 4 Ni at 2.62 Å and 3 Pt (2 at 2.69 and 1 at 2.74 Å) [cuboctahedron]", "Pt3": "5 V (4 at 2.67 and 1 at 2.90 Å) and 7 Pt (2 at 2.69, 1 at 2.74 and 4 at 2.81 Å) [cuboctahedron]"}, "lowest_mixture_of_other_formulas": [{"formula": "VNiPt2", "space_group": "Pmmn", "share_of_atoms": 0.667, "formation_energy_eV_per_atom": -0.498, "structure_is_from": "Alexandria"}, {"formula": "VPt", "space_group": "Pmma", "share_of_atoms": 0.333, "formation_energy_eV_per_atom": -0.678, "structure_is_from": "the Materials Project"}], "energy_above_that_mixture_meV_per_atom": 24}, "structure": {"cell": {"a": 2.695, "b": 3.72, "c": 8.194}, "sites": [["V", "1a", 0, 0, 0], ["V", "1d", 0.5, 0.5, 0.4807], ["Ni", "1a", 0, 0, 0.3231], ["Pt", "1a", 0, 0, 0.6378], ["Pt", "1d", 0.5, 0.5, 0.1694], ["Pt", "1d", 0.5, 0.5, 0.8349]], "relaxed_in": "r²SCAN", "before_relaxation": {"source": "a calculated one from the Open Quantum Materials Database", "space_group": "Pmm2", "cell": {"a": 2.717, "b": 3.731, "c": 8.24}, "sites": [["V", "1a", 0, 0, 0], ["V", "1d", 0.5, 0.5, 0.4816], ["Ni", "1a", 0, 0, 0.326], ["Pt", "1a", 0, 0, 0.638], ["Pt", "1d", 0.5, 0.5, 0.1696], ["Pt", "1d", 0.5, 0.5, 0.8364]]}}, "notes_on_the_results": {"notes": ["Only some starts reach its moments, and DFT often gives such a metal moments that the real one lacks, so this one's may not be real."]}, "run_times": {"relaxation_and_ground_state": ["The learned potential PET-OMat, first guess at the structure, which DFT may not use (6 atoms): 8 s on 4 vCPUs (Intel Xeon).", "r²SCAN single point (6 atoms, 96 k-points, spin-polarised): 2.1 min on 4 vCPUs (AMD EPYC).", "r²SCAN relaxation, 5 runs: from 14 s (6 atoms, 1,050 k-points, 4 steps) to 34 s (12 atoms, 256 k-points, spin-polarised, 5 steps) on 16 vCPUs (AMD EPYC), summing to 2.1 min.", "r²SCAN relaxation (6 atoms, 420 k-points, 5 steps): 26 s on 4 vCPUs (AMD EPYC).", "r²SCAN single point, 10 runs (6 atoms): from 10 s (576 k-points, light settings) to 31 s (528 k-points, spin-polarised, light settings) on 4 vCPUs (AMD EPYC), summing to 3.2 min.", "r²SCAN single point, 9 runs (spin-polarised): from 15 s (12 atoms, 288 k-points, light settings) to 42 s (24 atoms, 144 k-points, light settings) on 16 vCPUs (AMD EPYC), summing to 3.5 min.", "r²SCAN single point with band energies (12 atoms, 486 k-points, bands at 213 k-points, spin-polarised): 60 s on 16 vCPUs (AMD EPYC).", "r²SCAN single point with density of states (12 atoms, 144 k-points, 1,152-point k-mesh for the density of states, spin-polarised): 55 s on 16 vCPUs (AMD EPYC).", "r²SCAN+SOC single point with density of states (12 atoms, 144 k-points, 1,152-point k-mesh for the density of states): 79 s on 16 vCPUs (AMD EPYC).", "Together these used 2.7 vCPU-hours."]}}